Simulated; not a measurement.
{"formula": "Hf4TiRh3", "space_group": "Pmmm", "property": "relaxed structure and formation energy", "method": {"name": "r²SCAN", "program": "dft", "known_error": "On alloys and other crystals with few anions or none in our tests, it missed measured formation enthalpies by 0.05 eV per atom and volumes by 1.5% on average. Its competing phases and elements may have used any of our builds. Put on one zero, their energies agreed within 0.13 meV per atom in nine of ten, but about one magnetic run in fifty ended in another state."}, "notes": ["A learned potential took the relaxation's first steps, and DFT finished it. No distortion of lower symmetry was looked for, except any that an order of spins or orbitals brings, so the crystal may be unstable against one.", "The values with spin–orbit coupling rest on a further run, with no atom moved and the spins started along c. All the others leave it out.", "The hull is built from a list of measured and predicted phases of these elements, in the same method. Most of those were relaxed by a learned potential and then loosely by DFT, which in a few left the potential's cell as it was.", "In our tests the cohesive energies of 22 transition metals missed by 0.4 eV per atom on average, and a compound carries its elements' errors in proportion.", "The states at the Fermi level are averaged over about 0.1 eV.", "A label such as Hf1 counts that element's sites, in the structure's order.", "The formation energy is relative to hcp Hf, ω-Ti (lower in r²SCAN than its usual form) and fcc Rh.", "Our list of phases has no other structure of this formula, so none was compared.", "r²SCAN can give a metal moments that are too large, or that the real one lacks, and can choose the wrong order."], "values": {"formation_energy_eV_per_atom": -0.673, "energy_above_hull_meV_per_atom": 49, "cohesive_energy_eV_per_atom": 6.48, "band_gap_eV": 0.0, "states_at_fermi_level_per_eV_per_atom": 0.66, "unenhanced_sommerfeld_coefficient_mJ_per_K2_per_mol_of_atoms": 1.55, "density_g_per_cm3": 12.55, "volume_Å3_per_atom": 17.71, "magnetic_order": "antiferromagnetic", "kind_of_order_is_decided_in_this_method": true, "net_moment_μB_per_formula_unit": 0.0, "formation_energy_with_spin_orbit_eV_per_atom": -0.681, "band_gap_with_spin_orbit_eV": 0.0, "states_at_fermi_level_with_spin_orbit_per_eV_per_atom": 0.66, "dimensions_of_bonding": 3, "is_polar": false, "nearest_neighbours_Å": {"Hf–Rh": 2.79, "Hf–Ti": 2.84}, "neighbours": {"Hf1": "4 Ti at 2.84 Å, 4 Rh at 2.90 Å and 6 Hf (4 at 3.28 and 2 at 3.41 Å)", "Hf2": "8 Rh (4 at 2.81 and 4 at 2.84 Å) and 6 Hf (4 at 3.17 and 2 at 3.41 Å)", "Hf3": "6 Rh (2 at 2.79 and 4 at 2.84 Å), 2 Ti at 2.92 Å and 6 Hf (2 at 3.17, 2 at 3.28 and 2 at 3.41 Å)", "Ti": "8 Hf (4 at 2.84 and 4 at 2.92 Å), 4 Rh at 3.26 Å and 2 Ti at 3.41 Å", "Rh1": "8 Hf (4 at 2.79 and 4 at 2.84 Å) and 4 Rh at 3.18 Å", "Rh2": "8 Hf (2 at 2.81, 4 at 2.84 and 2 at 2.90 Å), 2 Rh at 3.18 Å and 2 Ti at 3.26 Å"}, "lowest_mixture_of_other_formulas": [{"formula": "Hf2Rh", "space_group": "I4/mmm", "share_of_atoms": 0.562, "formation_energy_eV_per_atom": -0.641, "structure_is_by_analogy": true}, {"formula": "HfRh", "space_group": "Cmcm", "share_of_atoms": 0.25, "formation_energy_eV_per_atom": -0.946, "structure_is_by_analogy": true}, {"formula": "Ti2Rh", "space_group": "I4/mmm", "share_of_atoms": 0.188, "formation_energy_eV_per_atom": -0.667, "structure_is_from": "the Materials Project"}], "energy_above_that_mixture_meV_per_atom": 49}, "structure": {"cell": {"a": 3.408, "b": 4.541, "c": 9.155}, "sites": [["Hf", "1a", 0, 0, 0], ["Hf", "1c", 0, 0, 0.5], ["Hf", "2r", 0, 0.5, 0.2585], ["Ti", "1f", 0.5, 0.5, 0], ["Rh", "1h", 0.5, 0.5, 0.5], ["Rh", "2s", 0.5, 0, 0.2562]], "relaxed_in": "r²SCAN", "before_relaxation": {"source": "a calculated one from the Alexandria database", "space_group": "Pmmm", "cell": {"a": 3.327, "b": 4.599, "c": 9.311}, "sites": [["Hf", "1a", 0, 0, 0], ["Hf", "1c", 0, 0, 0.5], ["Hf", "2r", 0, 0.5, 0.2573], ["Ti", "1f", 0.5, 0.5, 0], ["Rh", "1h", 0.5, 0.5, 0.5], ["Rh", "2s", 0.5, 0, 0.257]]}}, "run_times": {"relaxation_and_ground_state": ["The learned potential PET-MAD, first guess at the structure, which DFT may not use (8 atoms): 13 s on 4 vCPUs (AMD EPYC).", "r²SCAN single point, 8 runs (8 atoms): from 10 s (216 k-points, light settings) to 24 s (216 k-points, spin-polarised, light settings) on 4 vCPUs, summing to 2.4 min.", "r²SCAN single point, 12 runs (spin-polarised): from 12 s (16 atoms, 135 k-points, light settings) to 63 s (8 atoms, 616 k-points) on 16 vCPUs, summing to 5.6 min.", "r²SCAN relaxation, 3 runs (spin-polarised): from 26 s (8 atoms, 270 k-points, 8 steps) to 68 s (16 atoms, 320 k-points, 4 steps) on 16 vCPUs (AMD EPYC), summing to 2.2 min.", "r²SCAN single point with band energies (16 atoms, 320 k-points, bands at 144 k-points, spin-polarised): 70 s on 16 vCPUs (AMD EPYC).", "r²SCAN single point with density of states (16 atoms, 105 k-points, 840-point k-mesh for the density of states, spin-polarised): 37 s on 16 vCPUs (AMD EPYC).", "r²SCAN+SOC single point with density of states (16 atoms, 105 k-points, 840-point k-mesh for the density of states): 2.8 min on 16 vCPUs (AMD EPYC).", "Together these used 3.5 vCPU-hours."]}}